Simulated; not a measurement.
{"formula": "RbLaS2", "space_group": "R-3m", "property": "lattice thermal conductivity", "of": {"temperature_K": 600}, "method": {"name": "the phonons' Boltzmann equation with three-phonon, four-phonon and isotope scattering, and wave-like tunnelling between branches, on forces from r²SCAN+rVV10", "program": "The DFT code, phono3py 4.13 and FourPhonon 1.3, with our own scripts for the force constants", "known_error": "In our test of r²SCAN near 300 K on 7 crystals with such strongly damped phonons, it was typically a factor of 1.4 from the measured value, and mostly too low."}, "notes": ["The conductivity is a mean over directions, for the perfect lattice as it is at 0 K, whether or not that survives to this temperature.", "The force constants were fitted to the forces in 108 randomly displaced supercells, with Born charges found by perturbation theory with r²SCAN.", "The strongest bonds set the cubic forces' share, which says little of a loosely held atom.", "The carriers' medians are weighted by the heat that each mode carries, and that of the free path needn't be the product of the other two. These medians follow whichever modes still carry the heat, so more scattering can raise them.", "Branches are counted from the lowest at each wavevector.", "The phonons' mesh has 3,969 wavevectors, and a listed mode's share of the heat is that of all its equivalent wavevectors together. The modes nearest Γ also stand for the longer waves that the mesh misses, so their shares, and those of the lowest frequencies, depend on the mesh. The four-phonon rates are sampled at random, so the lifetime and share of a mode that is scattered mostly that way can be far off.", "Tunnelling between branches is in the conductivity, and is left out of the shares of the heat and of the medians.", "Wavevectors q are in the reciprocal axes of the conventional cell.", "The remaining notes are on the crystal's structure and ground state.", "The gap in r²SCAN+rVV10 is typically 20 to 30% too narrow, by our tests."], "caution": "Some of these results are doubtful; see the notes after them.", "structure": {"cell": {"a": 4.296, "c": 22.793}, "sites": [["Rb", "3a", 0, 0, 0], ["La", "3b", 0, 0, 0.5], ["S", "6c", 0, 0, 0.2337]], "relaxed_in": "r²SCAN+rVV10", "starting_structure": "a measured one from the Crystallography Open Database"}, "values": {"conductivity_W_per_m_K": 1.6, "conductivity_by_axis_W_per_m_K": {"a": 1.9, "b": 1.9, "c": 1.1}, "isotopically_pure_conductivity_W_per_m_K": 1.6, "conductivity_in_100_nm_grains_W_per_m_K": 1.4, "conductivity_by_axis_within_one_100_nm_grain_W_per_m_K": {"a": 1.6, "b": 1.6, "c": 0.88}, "frequency_below_which_heat_is_carried_in_100_nm_grains_cm-1": {"50%": 56, "90%": 115}, "percent_of_heat_by_the_lowest_three_branches_in_100_nm_grains": 72, "lattice_thermal_diffusivity_mm2_per_s": 1.2, "isochoric_heat_capacity_MJ_per_m3_K": 1.35, "heat_carriers": {"median_free_path_nm": 11, "median_speed_km_per_s": 2.1, "median_lifetime_ps": 5.2, "percent_of_heat_capacity_that_carries_half_the_heat": 2.8}, "frequency_below_which_heat_is_carried_cm-1": {"50%": 52, "90%": 109}, "percent_of_heat_by_frequency_cm-1": {"0 to 20": 12, "20 to 40": 23, "40 to 60": 27, "60 to 80": 16, "80 to 100": 9, "100 to 120": 6, "120 to 140": 3, "over 140": 4}, "percent_of_heat_by_branch": {"1": 29, "2": 25, "3": 22, "4": 5, "5": 11, "6": 4, "7 to 12": 4}, "modes_that_carry_the_most_heat": [{"branch": 2, "at": "q = (1/21, 0, 1/3)", "equivalent_wavevectors": 6, "frequency_cm-1": 16, "speed_km_per_s": 2.5, "lifetime_ps": 57, "percent_of_heat": 2.0}, {"branch": 1, "at": "q = (0, 1/21, 1/3)", "equivalent_wavevectors": 6, "frequency_cm-1": 16, "speed_km_per_s": 2.5, "lifetime_ps": 57, "percent_of_heat": 2.0}, {"branch": 3, "at": "q = (1/21, 0, 0)", "equivalent_wavevectors": 6, "frequency_cm-1": 20, "speed_km_per_s": 4.6, "lifetime_ps": 16, "percent_of_heat": 1.9}, {"branch": 2, "at": "q = (1/21, 0, 0)", "equivalent_wavevectors": 6, "frequency_cm-1": 12, "speed_km_per_s": 2.8, "lifetime_ps": 35, "percent_of_heat": 1.6}, {"branch": 3, "at": "q = (0, 0, 1/3)", "equivalent_wavevectors": 2, "frequency_cm-1": 19, "speed_km_per_s": 3.9, "lifetime_ps": 36, "percent_of_heat": 1.4}, {"branch": 3, "at": "q = (0, 1/21, 1/3)", "equivalent_wavevectors": 6, "frequency_cm-1": 26, "speed_km_per_s": 3.9, "lifetime_ps": 16, "percent_of_heat": 1.4}, {"branch": 3, "at": "q = (1/21, 1/21, 0)", "equivalent_wavevectors": 6, "frequency_cm-1": 33, "speed_km_per_s": 4.3, "lifetime_ps": 12, "percent_of_heat": 1.1}, {"branch": 1, "at": "q = (1/21, 1/21, 2/3)", "equivalent_wavevectors": 12, "frequency_cm-1": 28, "speed_km_per_s": 2.2, "lifetime_ps": 29, "percent_of_heat": 1.1}], "heat_capacity_weighted_anharmonic_linewidth_percent_of_frequency": 4.9, "cubic_forces_at_classical_thermal_displacements_percent_of_harmonic": 29, "four_phonon_percent_of_heat_carrying_phonons_scattering": 16, "tunnelling_percent_of_conductivity": 7}, "ground_state": {"method": "r²SCAN+rVV10", "program": "dft", "energy_above_hull_meV_per_atom": 0, "magnetic_order": "none"}, "notes_on_the_results": {"notes": ["The conductivity would be 21% higher without four-phonon scattering, and 2% lower in the relaxation-time approximation.", "Our own correction for the longest sound waves, which phono3py's mesh samples poorly, gives 6% of the conductivity.", "The grains' walls are taken to scatter every phonon. The conductivity in grains includes 0.11 W/(m K) of tunnelling, which was calculated again with the walls' scattering added to the modes' widths. The values by axis within one grain include tunnelling.", "Tunnelling isn't calculated again for the mean values without four-phonon scattering and with one isotope of each element, but is held at 0.11 W/(m K).", "By the fitted force constants, the lowest optical mode at Γ is 73 cm⁻¹, moving the atoms mostly perpendicular to c, with 68% of its kinetic energy on Rb and 29% on La; and the lowest mode of the waves that double the cell, at q = (0, 0, 3/2), is 42 cm⁻¹, moving the atoms mostly perpendicular to c, with 77% of its kinetic energy on La and 23% on S. A mode can be low because its atoms are heavy, so these shares needn't show which atom is held most loosely.", "At 600 K its phonons are strongly damped. Heat then also shifts their frequencies, which is left out, and can change the value by a third or more.", "A separate calculation of its harmonic spectrum, by frozen waves, found no imaginary mode at its own wavevectors."]}, "run_times": {"this_property": ["Drawing of randomly displaced supercells: 1 s on 4 vCPUs (Intel Xeon).", "r²SCAN+rVV10 single point, 64 runs: from 8 s (20 atoms, 16 k-points) to 26 s (32 atoms, 18 k-points) on 16 vCPUs (AMD EPYC), summing to 13 min.", "r²SCAN+rVV10 single point, 48 runs: from 11 s (16 atoms, 2×2×2 k-mesh) to 25 s (24 atoms, 2×2×2 k-mesh) on 4 vCPUs (AMD EPYC), summing to 14 min.", "r²SCAN DFPT permittivity and Born charges with their ground state (4 atoms, 81 k-points, further k-points of its own for the field's response): 16 s on 4 vCPUs (AMD EPYC).", "phono3py and FourPhonon, phonon Boltzmann transport with three-phonon scattering and randomly sampled four-phonon processes, after a fit of force constants to given forces (4 atoms, 3,969 three-phonon q-points): 3.4 min on 16 vCPUs (AMD EPYC).", "Together these used 5.3 vCPU-hours."]}}